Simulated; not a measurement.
{"formula": "NbMnFe4", "space_group": "F-43m", "property": "orbital make-up of the electronic states", "method": {"name": "r²SCAN, with Löwdin's projections of the states", "program": "our DFT code", "known_error": "In our tests on 61 crystals, our DFT code and VASP agreed within 0.05 eV on a centre and 1 point on a share nine times in ten, but another choice of orbitals often changes a share by 10 to 60% of itself, and typically moves a centre by 0.1 eV, or by 0.3 for an early metal's d and 0.7 for a metal's p."}, "notes": ["Our DFT code projects the states on free atoms' orbitals, made orthogonal by Löwdin's method, and our own script averages over energy, so counts and shares are approximate.", "A shell's centre is the mean energy of the middle 80% of its filled states, over all its element's atoms, and its marks are the means around their 10% and 90% points. Its count includes its share of the bonds, so a formally empty shell has one too.", "Energies are from the Fermi level, and states are counted down to −12 eV, or −17 for Nb 4d. A shell may have gaps between its marks, so its centre is a mean and needn't be a level. Weight in a distant band can pull a mark far out, and the centre too.", "Densities of states are of both spins, and are converged to about 5%, except beside narrow peaks and in dips. Those at the Fermi level are averaged over about 0.1 eV, so beside a steep edge they take in its tail.", "The rest of the states lies in shells that aren't named, such as most elements' outer s, or in no orbital, as between the atoms. Most metals' empty p shells aren't projected on, so their neighbours' counts and shares take in part of that weight.", "The remaining notes are on the crystal's structure and ground state.", "r²SCAN can give a metal moments that are too large, or that the real one lacks, and can choose the wrong order."], "values": {"filled_shells": {"Nb 4d": {"electrons_per_atom": 4.4, "centre_eV": -2.56, "lower_mark_eV": -4.7, "upper_mark_eV": -0.9}, "Mn 3d": {"electrons_per_atom": 5.6, "centre_eV": -2.42, "lower_mark_eV": -4.1, "upper_mark_eV": -1.0}, "Fe 3d": {"electrons_per_atom": 6.8, "centre_eV": -2.5, "lower_mark_eV": -4.4, "upper_mark_eV": -0.9}}, "states_at_the_fermi_level_per_eV_per_atom": 0.43, "mean_states_per_eV_per_atom_in_ranges_from_the_fermi_level": {"−1.5 to 0 eV": 1.2, "−0.3 to 0 eV": 0.26, "0 to 0.3 eV": 0.47, "0 to 1.5 eV": 0.74}, "shares_at_the_fermi_level_percent": {"Fe 3d": 60, "Nb 4d": 18, "Mn 3d": 6, "the rest": 16}, "states_at_the_fermi_level_per_eV_per_atom_of_its_element": {"Nb 4d": 0.46, "Mn 3d": 0.16, "Fe 3d": 0.38}}, "structure": {"cell": {"a": 6.809}, "sites": [["Nb", "4a", 0, 0, 0], ["Mn", "4c", 0.25, 0.25, 0.25], ["Fe", "16e", 0.6243, 0.6243, 0.6243]], "relaxed_in": "r²SCAN", "starting_structure": "a calculated one from the Alexandria database"}, "ground_state": {"method": "r²SCAN", "program": "our DFT code", "energy_above_hull_meV_per_atom": 0, "magnetic_order": "ferrimagnetic"}, "notes_on_the_results": {"notes": ["Within 1.5 eV of the Fermi level the density of states, per eV and atom and averaged over about 0.1 eV, is highest (2.20) at −1.25 eV. It stays above half of that from −2.48 to −0.63 eV, which reaches beyond those 1.5 eV. Within 1.5 eV of the Fermi level it is lowest (0.18) at −0.25 eV."]}, "run_times": {"this_property": ["Our DFT code, r²SCAN single point with density of states (6 atoms, 9×9×9 k-mesh, 17×17×17 k-mesh for the density of states, spin-polarised): 72 s on 4 vCPUs (AMD EPYC)."]}}